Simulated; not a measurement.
{"formula": "LaFe2B2", "space_group": "I4/mmm", "property": "altermagnetism and spin splitting", "method": {"name": "r²SCAN", "program": "dft", "known_error": "Its classing of a given order agreed with a second analysis for all 137 antiferromagnets in our tests, so it is as sure as the calculated order and structure."}, "notes": ["The remaining notes are on the crystal's structure and ground state.", "r²SCAN puts the magnetic metals Cr, Fe and Co too low in energy beside many of their compounds, so one that has been made can seem unstable, most of all where that element is among its competing phases.", "r²SCAN can give a metal moments that are too large, or that the real one lacks, and can choose the wrong order."], "caution": "The crystal's structure or ground state is in some doubt; see the notes after the results.", "structure": {"cell": {"a": 3.583, "c": 10.656}, "sites": [["La", "2a", 0, 0, 0], ["Fe", "4d", 0, 0.5, 0.25], ["B", "4e", 0, 0, 0.3364]], "relaxed_in": "r²SCAN", "starting_structure": "a calculated one from the Alexandria database"}, "values": {"is_altermagnet": false, "largest_spin_moment_within_a_sphere_μB": 1.45}, "ground_state": {"method": "r²SCAN", "program": "dft", "energy_above_hull_meV_per_atom": 70, "magnetic_order": "antiferromagnetic"}, "notes_on_the_results": {"notes": ["In the calculated order, spins are parallel out to 5.07 Å, and opposed in all of the Fe–Fe pairs at 5.33 Å and in none at 5.67 Å. The real crystal's pattern can be another.", "It isn't an altermagnet, since a translation takes one spin's atoms to the other's, which makes the two spins' bands the same at every k-point. None of the orders that were searched is one.", "The remaining notes are on the crystal's structure and ground state.", "Learned potentials relaxed some other structures of this formula and put them higher, and DFT didn't calculate them, so one may still be lower."]}}